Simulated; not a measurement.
{"formula": "Na3Ce2ZrSe6", "space_group": "C2/m", "property": "effective masses", "method": {"name": "r²SCAN+rVV10 without spin–orbit coupling or phonons, as the bare bands' conductivity masses, averaged over each edge's carriers at 300 K", "program": "The DFT code and BoltzTraP2 26.3.1", "known_error": "We have no test on magnets or on bands as narrow as its holes', whose masses depend strongly on the functional, and whose real carriers often hop as small polarons."}, "notes": ["A carrier's mass is the harmonic mean over directions.", "The distance to the next band is the least at one k-point, among the states within 0.1 eV of the edge.", "The moments are held in their order, which a real crystal may have lost at 300 K. Another order, even of nearly the same energy, can halve or double a heavy mass.", "The remaining notes are on the crystal's structure and ground state.", "r²SCAN leaves the 4f electron of trivalent Ce at the Fermi level, which can make an insulator a metal. A partly filled 4f shell has several states in r²SCAN, and a calculation can end in one that is up to 0.1 eV per atom above the lowest.", "Beside the open 4f shell of trivalent Ce, Eu or Yb, the gap in r²SCAN+rVV10 usually opens at the 4f levels, and was 4 to 8 times too narrow in our tests on five oxides.", "r²SCAN+rVV10 can choose the wrong magnetic order, or give one to a crystal that really has none."], "caution": "Some of these results are doubtful; see the notes after them.", "structure": {"cell": {"a": 7.276, "b": 12.353, "c": 7.284, "beta": 108.74}, "sites": [["Na", "2a", 0, 0, 0], ["Na", "4g", 0, 0.3318, 0], ["Ce", "4h", 0, 0.1713, 0.5], ["Zr", "2d", 0, 0.5, 0.5], ["Se", "4i", 0.266, 0, 0.7293], ["Se", "8j", 0.24, 0.3435, 0.7397]], "relaxed_in": "r²SCAN+rVV10", "starting_structure": "a calculated one from the Alexandria database"}, "values": {"electron_mass_mₑ": 0.78, "electron_masses_by_direction_mₑ": {"at 6° from [10−1]": 0.59, "along b": 0.9, "at 6° from [101]": 0.96}, "electron_density_of_states_mass_mₑ": 1.3, "effective_density_of_conduction_states_at_300_K_per_cm3": 3.9e+19, "distance_to_the_next_conduction_band_of_its_spin_eV": 0.17, "hole_mass_mₑ": 4.5, "hole_masses_by_direction_mₑ": {"along b": 2.3, "at 15° from [101]": 5.1, "at 15° from [10−1]": 27}, "hole_density_of_states_mass_mₑ": 9.2, "effective_density_of_valence_states_at_300_K_per_cm3": 7e+20, "distance_to_the_next_valence_band_of_its_spin_eV": 0.21}, "ground_state": {"method": "r²SCAN+rVV10", "program": "dft", "energy_above_hull_meV_per_atom": 38, "magnetic_order": "antiferromagnetic"}, "notes_on_the_results": {"notes": ["The gap of these bands, 0.13 eV, is well under HSE06's, 0.56, so their edges may be other states than the real ones, or have other shapes.", "The conduction band may be cerium's 4f, which r²SCAN misplaces.", "The magnetic cell is twice as large as the crystal's primitive cell. That folds the bands, so the next band can be the same one, brought from another wavevector."]}, "run_times": {"this_property": ["r²SCAN+rVV10 single point with band energies, 7 runs (24 atoms, 144 k-points, spin-polarised): from 5.0 min (bands at 1 k-point) to 11 min (bands at 320 k-points) on 16 vCPUs (Intel Xeon), summing to 59 min.", "BoltzTraP2, band interpolation and Boltzmann transport (24 atoms, 14 bands, 489 irreducible k-points): 14 s on 4 vCPUs (AMD EPYC).", "Together these used 16 vCPU-hours."]}}